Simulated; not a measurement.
{"formula": "CsCuAm2Se4", "space_group": "Cmcm", "property": "electric field gradients and quadrupole couplings", "method": {"name": "r²SCAN+rVV10", "program": "dft", "known_error": "In our tests on 74 crystals, none a known magnet or with a U, 83 quadrupole couplings lay typically 10% from the measured ones, but small ones can be far off, and in four salts with nearly degenerate d orbitals Fe's Mössbauer splittings were mostly 1.6 to 3 times too large."}, "notes": ["The gradients are for atoms at rest. Vzz is the tensor's principal value of largest size. A coupling is the size of eQVzz/h, for the isotope's tabulated quadrupole moment Q (Stone, IAEA, INDC(NDS)-0833, 2021). A site's number counts its element's sites in the structure's order.", "Spin–orbit coupling is left out, which can move the gradients at and beside Am. In our tests it moved some heavy elements' by next to nothing, and Bi's in Bi₂Se₃ by over half.", "The gradients are those of the magnetic state, whose order, uneven filling of the orbitals or slight distortion can give a site a gradient or an asymmetry that the structure's symmetry forbids. Where it makes a site's atoms differ, the largest is given. An NQR line leaves out the hyperfine field of that order, which would split it.", "The remaining notes are on the crystal's structure and ground state.", "Nearly all the compounds of Am from which the hull is built are copies of like elements' compounds, so a missing competing phase is likelier than usual.", "A partly filled 5f shell has several states in r²SCAN, and a calculation can end in one that is up to 0.1 eV per atom above the lowest, with another gap and another ranking of the magnetic orders. In our tests against measurement, r²SCAN bound trivalent americium too weakly, by about 0.8 eV for each Am atom, and tetravalent by 0.4. So it can make americium divalent where it really isn't.", "The ground state's moments on americium are the spins alone, without the orbital moments that spin–orbit coupling brings. In trivalent americium, the usual kind, the orbital moment cancels the spin, so americium may really have no moment.", "r²SCAN puts the filled 5f levels of americium too high and the empty ones too low, which can close a gap, and then makes its magnetic order unreliable.", "r²SCAN+rVV10 can give a metal moments that are too large, or that the real one lacks, and can choose the wrong order."], "caution": "Some of these results are doubtful; see the notes after them.", "structure": {"cell": {"a": 4.204, "b": 14.736, "c": 14.471}, "sites": [["Cs", "4c", 0, 0.1041, 0.25], ["Cu", "4c", 0, 0.8325, 0.25], ["Am", "8f", 0, 0.3664, 0.0577], ["Se", "4a", 0, 0, 0], ["Se", "4c", 0, 0.4175, 0.25], ["Se", "8f", 0, 0.2584, 0.6105]], "relaxed_in": "r²SCAN+rVV10", "starting_structure": "a guess, made by putting other elements into another crystal's structure, with its cell estimated from like compounds, by learned potentials and a fit to DFT's volumes"}, "values": {"sites": {"Cs": {"Vzz_1e21_V_per_m2": 4.07, "asymmetry": 0.8, "isotope": "133Cs", "quadrupole_coupling_size_MHz": 0.337, "highest_NQR_line_MHz": 0.067}, "Cu": {"Vzz_1e21_V_per_m2": -1.81, "asymmetry": 0.75, "Vzz_axis": "along a", "isotope": "63Cu", "quadrupole_coupling_size_MHz": 9.61, "highest_NQR_line_MHz": 5.23}, "Am": {"Vzz_1e21_V_per_m2": null}, "Se1": {"Vzz_1e21_V_per_m2": -3.62, "asymmetry": 0.08}, "Se2": {"Vzz_1e21_V_per_m2": 10.4, "asymmetry": 0.46}, "Se3": {"Vzz_1e21_V_per_m2": 8.45, "asymmetry": 0.14}}}, "ground_state": {"method": "r²SCAN+rVV10", "program": "dft", "energy_above_hull_meV_per_atom": 0, "magnetic_order": "ferromagnetic"}, "notes_on_the_results": {"notes": ["In 10²¹ V/m², Vzz comes out as +5.03 (asymmetry 0.57) at Am. That isn't given as a value, since the f shell may be partly filled, and this calculation can't be relied on for which of its orbitals are filled.", "By Löwdin's projections, Cu's d orbitals hold 9.72 electrons, and dxy + dx²−y² − (dxz + dyz)/2 − dz² is 0.00, with z along the axis of Vzz. These counts move charge from anions to cations, so they compare only between sites with like neighbours, and to about 0.03 electron. A positive imbalance makes Vzz more positive, but uneven p orbitals, which aren't counted, often outweigh it.", "At Cs, Se1, Se2 and Se3, a coarser mesh of k-points may change the gradient by up to a quarter, or by 0.04 × 10²¹ V/m² where it is small.", "The remaining notes are on the crystal's structure and ground state.", "Spin–orbit coupling takes the ground state's density of states at the Fermi level from 0.62 to 0.86 per eV per atom. So large a change may come from a sharp peak, and is then unreliable."]}, "run_times": {"this_property": ["r²SCAN+rVV10 single point with electric field gradients, 2 runs (16 atoms, spin-polarised): 4.3 min (450 k-points) and 4.3 min (192 k-points) on 16 vCPUs (Intel Xeon).", "r²SCAN+rVV10 single point (16 atoms, 192 k-points, spin-polarised): 3.0 min on 16 vCPUs (Intel Xeon).", "Together these used 3.1 vCPU-hours."]}}